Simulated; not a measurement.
{"formula": "CaTaO2N", "space_group": "I4/mcm", "property": "band gap under pressure", "method": {"name": "r²SCAN, from cells of slightly less and more volume with the shape and atoms relaxed, at 0 K", "program": "dft", "known_error": "In our tests of r²SCAN on nine mostly stiff crystals without moments, the gap's dE/d ln V was on average 1.0 eV from the measured one and its dE/dP 7 meV per GPa, though a soft crystal's error per GPa can be many times that."}, "notes": ["The slopes leave out spin–orbit coupling, which can change them.", "The remaining notes are on the crystal's structure and ground state.", "The gap in r²SCAN is typically 20 to 30% too narrow, by our tests."], "caution": "Some of these results are doubtful; see the notes after them.", "values": {"gap_slope_with_pressure_meV_per_GPa": 2.4, "gap_slope_with_log_volume_eV": -0.47, "least_direct_gap_slope_with_log_volume_eV": -0.87, "hydrostatic_bulk_modulus_GPa": 197}, "structure": {"cell": {"a": 5.458, "c": 8.15}, "sites": [["Ca", "4b", 0, 0.5, 0.25], ["Ta", "4c", 0, 0, 0], ["O", "8h", 0.1775, 0.6775, 0], ["N", "4a", 0, 0, 0.25]], "relaxed_in": "r²SCAN", "starting_structure": "a calculated one from the Open Quantum Materials Database"}, "ground_state": {"method": "r²SCAN", "program": "dft", "energy_above_hull_meV_per_atom": 42, "band_gap_eV": 1.54, "band_gap_with_spin_orbit_eV": 1.52, "magnetic_order": "none"}, "notes_on_the_results": {"notes": ["With 2% less and more volume (steps of 0.02 in ln V), and the shape and atoms relaxed, the pressure changes by +4.10 and −3.79 GPa, which is a bulk modulus of 197 GPa. Each 1% of volume changes a by 0.39% and c by 0.21%.", "The r²SCAN gap changes by +9 meV when squeezed and by −9 meV when stretched, so dE/d ln V is −0.47 eV and dE/dP is 2.4 meV per GPa.", "The least direct gap changes by +17 meV when squeezed and by −18 meV when stretched, so its dE/d ln V is −0.87 eV and its dE/dP is 4.4 meV per GPa.", "A slope of under 1 eV in the volume is within the method's error, so even its sign is unsure.", "The remaining notes are on the crystal's structure and ground state.", "Another structure of this formula, one from the Materials Project in space group Pmc2_1, lies 41 meV per atom below the crystal."]}, "run_times": {"this_property": ["r²SCAN relaxation in a fixed cell, 2 runs (10 atoms, 7×7×7 k-mesh, 1 step): 28 to 30 s each on 4 vCPUs (Intel Xeon).", "r²SCAN relaxation in a fixed cell, 3 runs (10 atoms, 7×7×7 k-mesh): from 5 s (2 steps) to 8 s (3 steps) on 16 vCPUs, summing to 20 s.", "r²SCAN single point with band energies, 3 runs (10 atoms, 75 k-points): from 6 s (bands at 33 k-points) to 22 s (bands at 32 k-points) on 4 vCPUs (Intel Xeon), summing to 34 s.", "Together these used 11 vCPU-minutes."]}}